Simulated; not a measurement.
{"film": "amorphous InGaZnO₄ (cooled at 270 K/ps)", "defect": "an oxygen vacancy", "method": "Plane-wave PAW DFT in VASP 6.6.1, with the potentials In_d, Ga_d_GW, Zn, O and H, at 450 eV, in a periodic amorphous cell of about 72 metal atoms, made self-consistent at the one k-point (¼, ¼, ¼). Each run begins with a rough one in PBEsol, which in a charged cell gives a BRMIX warning, as it starts from neutral atoms. Every run is a single point at a structure that r²SCAN relaxed in our DFT code, in a cell that a learned potential had quenched. A defect's structure is a minimum from a search about one site. It needn't be the lowest there, nor its charge the stable one. The cell has one defect for about 100 O, and a uniform background cancels any charge. Its O are matched to the perfect film's by the least movement, which also names any vacant site, and a distance from the defect is from the nearest of that site and its H. The O K edge is the absorption of X-rays by one O's 1s electron, in the dipole approximation, as the mean of three polarisations. The cell is made self-consistent, without spin, with a whole 1s electron or half of one taken from that O and from the cell, in the meta-GGA r²SCAN or LAK. With that density held, the empty levels are found at four special k-points. A line's energy is its level, plus the cost in total energy of the whole hole in the same functional, plus one constant for each method, which puts crystalline ZnO's highest peak at 537.6 eV, the median of seven published spectra, which span 1.1 eV. Lines are Gaussians, 1 eV wide at half height, and there are no vibrations or excitations of a second electron. Everything is for 528 to 548 eV. The edge is where the cross-section first reaches 0.25 Mb, the mean energy is weighted by it, and a peak is a maximum that stands out by 3% of the highest. An initial-state shift is the depth of r²SCAN's 1s level with no hole, less the mean in the perfect cell. For that, the levels of the half of the atoms that lie furthest from the defect are aligned with the perfect cell's. The O is the hydroxyl's, or at a vacancy the one within 4 Å whose level the vacancy changes most, up or down. It's compared with the O at the same site of the perfect film. A film's spectrum would be the mean over all its O. The initial-state shifts aren't corrected for the charged defect's periodic images or background. In, Ga and Zn count as bonded to O within 2.65, 2.35 and 2.5 Å, and to H within 2.45, 2.2 and 2.25, and H to O within 1.3.", "film's_making": "The film is modelled by 8 cubic, periodic and stoichiometric cells of 168 atoms, with no surface and no hydrogen of their own. A learned potential cooled each from a melt, at 270 K/ps from 1,900 to 700 K, at no pressure. r²SCAN relaxed the cells to zero pressure, though a cube keeps a shear stress of about 1 GPa, and aged them: it put a vacancy (neutral, and +2) or a proton at each O, or a hydride beside each metal atom, relaxed, undid that and relaxed again, and kept any form that was over 0.04 eV lower with no O–O or metal–metal bond. A wider search can still find lower ones. A sputtered or ALD film isn't made so, and its structure may differ.", "known_errors": "At three sites in r²SCAN with a whole hole, a 3×3×3 mesh in place of the four k-points changed the cross-section by 1% on average, and moved the edge and peaks by at most 0.1 eV, though a faint peak can come or go. No larger cell was tried, and no second code has repeated a spectrum.", "lab_check": "Six measured peaks of crystalline β-Ga₂O₃, In₂O₃ and Mg(OH)₂ were compared with our nearest ones. On the scale that we had fixed beforehand, from the highest peaks of ZnO and MgO, r²SCAN's with a whole hole were 1.0 eV off on average, or 30% of the peaks' spacing, which misses our bar of 15%. That matched different peaks of MgO, so after seeing the spectra we set the scale here on ZnO alone. On it the miss is 0.5 eV (15%) with a whole hole in either functional, which is no fresh test. Half a hole does as well on the oxides, but gives no separate first peak in the hydroxide. The heights weren't checked, and we found no measured spectrum of a film like these or of a defect.", "series": "O K edges: oxygen vacancies in amorphous InGaZnO₄ (cooled at 270 K/ps)", "cell": {"name": "cell 7, site 154", "atoms_with_no_defect": "In24 Ga24 Zn24 O96", "side_Å": 12.9, "film's_density_g/cm³": 5.75}, "charge": "+2", "metals_about_the_vacant_site_in_the_perfect_film": "InGaZn", "atoms_within_4_Å_of_the_defect_or_described_below,_by_their_numbers_in_this_cell,_xyz_in_Å": "the vacant site: 0.00 0.00 0.00; O 162: 1.59 0.77 1.63; In 14: 1.83 -0.39 -1.83; Zn 50: -2.65 -0.06 -0.48; Zn 57: 2.23 -1.08 1.34; O 92: -2.24 -1.53 0.97; Ga 27: 0.17 1.56 2.42; O 115: 0.28 -2.07 -2.09; O 119: 0.83 1.31 -2.63; O 158: -0.43 2.79 1.18; O 93: 2.47 -1.82 -0.41; O 104: -1.18 0.41 2.86; In 8: -0.75 -1.62 2.58; O 140: -2.34 1.86 -1.23; Zn 49: -0.78 2.20 -2.30; O 159: 3.07 1.10 -1.02; O 78: -2.53 -0.95 -2.11; Zn 59: 1.21 -3.24 -0.88; Ga 35: -1.49 -2.42 -2.17; O 121: 1.25 -2.30 2.48; In 20: -2.44 2.61 0.92; O 85: -3.57 0.86 0.96; In 1: 3.26 1.89 0.92", "about_this_form": ["The film doesn't go back once this defect is undone, so its changes include a lasting rearrangement."], "O": "atom 140", "is": "the most changed O within 4 Å", "neighbours_(and_how_many_O_each_metal_has)": "Zn at 1.92 Å (4 O), Zn at 2.08 Å (4 O), In at 2.16 Å (5 O), In at 2.28 Å (5 O)", "from_the_defect_Å": 3.24, "in_the_perfect_film": "Zn at 1.91 Å (4 O), In at 2.10 Å (5 O), Zn at 2.14 Å (5 O), In at 2.31 Å (5 O)", "moved_from_there_Å": 0.07, "initial-state_shift_in_r²SCAN_eV": 0.33, "of_which_the_change_from_the_perfect_film_eV": 0.52, "absorption_in_the_perfect_film": {"cross-section_in_Mb_at_every_0.5_eV_from_528_eV": {"r²SCAN, whole hole": "0.00 0.00 0.00 0.00 0.01 0.05 0.16 0.33 0.43 0.49 0.57 0.63 0.74 0.89 0.97 0.99 0.88 0.75 0.69 0.68 0.71 0.74 0.66 0.54 0.48 0.49 0.50 0.48 0.47 0.44 0.42 0.40 0.40 0.40 0.38 0.35 0.34 0.34 0.32 0.32 0.33", "r²SCAN, half a hole": "0.00 0.00 0.00 0.01 0.03 0.10 0.24 0.36 0.43 0.51 0.54 0.57 0.72 0.85 0.97 1.11 1.07 0.91 0.82 0.82 0.89 0.94 0.85 0.70 0.65 0.65 0.61 0.58 0.56 0.55 0.53 0.51 0.49 0.47 0.43 0.42 0.42 0.39 0.37 0.38 0.36", "LAK, whole hole": "0.00 0.00 0.00 0.00 0.02 0.06 0.18 0.34 0.42 0.49 0.58 0.65 0.78 0.93 1.00 0.92 0.77 0.67 0.65 0.66 0.69 0.70 0.63 0.52 0.47 0.48 0.49 0.48 0.45 0.41 0.39 0.39 0.40 0.39 0.36 0.34 0.34 0.33 0.31 0.32 0.33"}, "peaks_in_eV_(and_Mb)": {"r²SCAN, whole hole": "535.3 (1.00), 538.4 (0.74)", "r²SCAN, half a hole": "535.7 (1.12), 538.4 (0.94)", "LAK, whole hole": "535.0 (1.00), 538.3 (0.71)"}, "edge_eV": {"r²SCAN, whole hole": 531.27, "r²SCAN, half a hole": 531.03, "LAK, whole hole": 531.21}, "mean_energy_eV": {"r²SCAN, whole hole": 538.47, "r²SCAN, half a hole": 538.7, "LAK, whole hole": 538.42}}, "absorption_with_the_defect": {"cross-section_in_Mb_at_every_0.5_eV_from_528_eV": {"r²SCAN, whole hole": "0.00 0.00 0.00 0.00 0.00 0.01 0.05 0.19 0.41 0.63 0.76 0.90 0.99 1.00 0.95 0.83 0.69 0.63 0.72 0.84 0.78 0.61 0.52 0.51 0.50 0.48 0.48 0.46 0.43 0.43 0.45 0.42 0.37 0.34 0.34 0.35 0.38 0.36 0.32 0.31 0.32", "r²SCAN, half a hole": "0.00 0.00 0.00 0.00 0.01 0.03 0.12 0.26 0.40 0.53 0.72 0.88 0.96 1.03 1.04 0.99 0.86 0.80 0.88 1.01 0.97 0.80 0.70 0.66 0.64 0.62 0.59 0.54 0.54 0.56 0.56 0.50 0.44 0.41 0.41 0.45 0.45 0.41 0.37 0.36 0.35", "LAK, whole hole": "0.00 0.00 0.00 0.00 0.00 0.01 0.07 0.23 0.48 0.67 0.76 0.92 0.99 0.98 0.92 0.74 0.60 0.60 0.71 0.80 0.74 0.58 0.50 0.49 0.48 0.47 0.47 0.44 0.41 0.42 0.43 0.41 0.35 0.33 0.33 0.35 0.37 0.35 0.32 0.31 0.32"}, "peaks_in_eV_(and_Mb)": {"r²SCAN, whole hole": "534.2 (1.00), 537.6 (0.84), 546.0 (0.38)", "r²SCAN, half a hole": "534.9 (1.04), 537.6 (1.02), 542.7 (0.57), 545.7 (0.46)", "LAK, whole hole": "534.0 (0.99), 537.6 (0.80), 546.0 (0.37)"}, "edge_eV": {"r²SCAN, whole hole": 531.66, "r²SCAN, half a hole": 531.47, "LAK, whole hole": 531.53}, "mean_energy_eV": {"r²SCAN, whole hole": 538.37, "r²SCAN, half a hole": 538.6, "LAK, whole hole": 538.3}}, "change_from_the_perfect_film_eV": {"edge": {"r²SCAN, whole hole": 0.39, "r²SCAN, half a hole": 0.44, "LAK, whole hole": 0.32}, "mean energy": {"r²SCAN, whole hole": -0.11, "r²SCAN, half a hole": -0.1, "LAK, whole hole": -0.13}}, "run_times": ["r²SCAN ground state, with core levels and field gradients, in VASP, 2 runs (167 to 168 atoms): 449 to 680 s each on 16 vCPUs (AMD EPYC).", "r²SCAN single point with a core hole, and its absorption at that density, in VASP, 2 runs (167 to 168 atoms): 2,233 to 3,201 s each on 16 vCPUs (AMD EPYC, Intel Xeon).", "r²SCAN single point with half a core hole, and its absorption at that density, in VASP, 2 runs (167 to 168 atoms): 2,257 to 2,280 s each on 16 vCPUs (AMD EPYC).", "LAK single point with a core hole, and its absorption at that density, in VASP, 2 runs (167 to 168 atoms): 3,112 to 4,083 s each on 16 vCPUs (AMD EPYC).", "LAK ground state, with core levels and field gradients, in VASP, 2 runs (167 to 168 atoms): 770 to 944 s each on 16 vCPUs (AMD EPYC)."]}